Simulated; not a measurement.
{"formula": "Hf4MoAu3", "space_group": "P4/mmm", "property": "Bader charges", "method": {"name": "r²SCAN, with Bader's analysis of the density", "program": "our DFT code", "known_error": "In our tests on over 100 crystals, our DFT code's and VASP's mean charges of an element differed by 0.01 e in the median, and by about 0.3 e at most, in perchlorates, where our DFT code's match a calculation with all the electrons."}, "notes": ["Sites are numbered by element in the order of the structure's list, and are given only where an element's atoms differ by 0.05 e or more.", "A Bader charge is not an oxidation state: in a salt it's usually smaller, and in an alloy it also counts how the atoms share the space.", "Our own script averages the atoms' charges, and gives any maximum of the density on a bond between two like atoms of a non-metal or metalloid to those atoms.", "Electrons between the atoms, as in an electride, count as an atom's unless the density has a maximum there.", "The values leave out spin–orbit coupling."], "caution": "The crystal's structure or ground state is in some doubt; see the notes after the results.", "structure": {"cell": {"a": 3.332, "c": 13.772}, "sites": [["Hf", "2g", 0, 0, 0.1143], ["Hf", "2g", 0, 0, 0.3715], ["Mo", "1c", 0.5, 0.5, 0], ["Au", "1d", 0.5, 0.5, 0.5], ["Au", "2h", 0.5, 0.5, 0.2428]], "relaxed_in": "r²SCAN", "starting_structure": "a calculated one from the Alexandria database"}, "values": {"mean_charges_e": {"Hf": 1.47, "Mo": -1.14, "Au": -1.58}, "charges_of_unlike_sites_e": {"Hf1": 1.32, "Hf2": 1.62}, "mean_basin_volumes_Å3": {"Hf": 14.6, "Mo": 21.2, "Au": 24.5}}, "ground_state": {"method": "r²SCAN", "program": "our DFT code", "energy_above_hull_meV_per_atom": 81, "magnetic_order": "antiferromagnetic"}, "notes_on_the_results": {"notes": ["The remaining notes are on the crystal's structure and ground state.", "DFT often gives a metal weak moments that the real one lacks, so this one's may not be real."]}, "run_times": {"this_property": ["Our DFT code, r²SCAN single point with Bader charges (16 atoms, 288 k-points, spin-polarised): 2.0 min on 16 vCPUs (Intel Xeon)."]}}